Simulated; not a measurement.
{"formula": "BiCuS2", "space_group": "Pnma", "property": "point defect", "of": {"defect": "S vacancy", "site": ["S", "4c", 0.377, 0.25, 0.6804]}, "method": {"name": "DD-RSH-CAM supercell at one k-point, with the atoms held where r²SCAN+rVV10 left them after a search in PBEsol, and corrected for its size", "program": "VASP 6.6.1, with our DFT code for the band gap and the permittivities, and pydefect 0.10.1 for the correction", "known_error": "Seven anion vacancies' levels were 0.2 eV from measured ones on average."}, "notes": ["The remaining notes are on the crystal's structure and ground state.", "r²SCAN+rVV10 puts Cu's and Ag's filled d levels too high, so such a compound's gap is typically 0.6 to 1.1 eV too narrow, and can close.", "With spin–orbit coupling a gap in r²SCAN+rVV10 is usually too narrow, so it needn't be nearer the real one than the gap without."], "caution": "Some of these results are doubtful; see the notes after them.", "structure": {"cell": {"a": 6.18, "b": 3.891, "c": 14.362}, "sites": [["Bi", "4c", 0.2323, 0.25, 0.0623], ["Cu", "4c", 0.2443, 0.25, 0.8285], ["S", "4c", 0.1389, 0.25, 0.4011], ["S", "4c", 0.377, 0.25, 0.6804]], "relaxed_in": "r²SCAN+rVV10", "starting_structure": "a measured one from the Crystallography Open Database"}, "values": {"host_band_gap_eV": 1.47, "stable_charges": [2, 0], "further_charges_may_be_stable": true, "transition_levels": [{"charges": "+2/0", "above_valence_band_eV": 0.57, "below_conduction_band_eV": 0.9}]}, "ground_state": {"method": "r²SCAN+rVV10", "program": "our DFT code", "energy_above_hull_meV_per_atom": 0, "magnetic_order": "none"}, "notes_on_the_results": {"notes": ["Charges from +2 to 0 were calculated, in a supercell of 64 atoms whose images lie 9.9 Å apart. There, at one mean-value k-point, away from Γ, VASP relaxed eight defect structures with PBEsol, and then, with r²SCAN+rVV10, the best at each charge that the defect held. A relaxation stops, often at its first step in the second functional, once it is predicted to gain under 4 meV more in the first or 8 meV in the second, and that gain is counted. One that runs out of steps may have up to 50 meV left. The size correction (after Kumagai and Oba) uses a static permittivity of 17 to 38 by axis. Of two sites it is on the one that is lowest at a charge of +2, by 0.06 eV in PBEsol. Its other charges were started only there, and on another site its levels may differ.", "VASP then ran DD-RSH-CAM on three of the defect's structures and on the perfect cell, with the atoms held. Those are the states that were stable in r²SCAN or might become so, and the hybrid hasn't tested any other charge. The valence-band top is the perfect cell's highest level, moved by r²SCAN's step from its k-point to the true top, and the gap of 1.5 eV is DD-RSH-CAM's by our DFT code. These values leave out spin–orbit coupling, which narrows the ground state's gap by 0.17 eV. DD-RSH-CAM's share of exact exchange falls from 100% at short range to 8% at long range, which is the inverse of the crystal's electronic permittivity, and is half way between at 0.4 Å. In our tests DD-RSH-CAM gives Cu₂O its measured gap, but makes those of CuCl, CuBr and CuI 0.5 to 0.8 eV too wide.", "As the Fermi level rises through the gap, the defect's charge goes from +2 to 0. (+2/0) lies 0.57 eV above the valence-band top and 0.90 eV below the conduction-band bottom. It takes more than one electron at once (negative U), and there the charge +1 lies 0.13 eV higher. No negative state was found to be stable in the gap.", "Counting from the valence-band top, the study from r²SCAN+rVV10's energies, in HSE06's gap of 1.3 eV, has (+2/0) at 0.53 eV. That puts (+2/0) 0.77 eV below HSE06's conduction-band bottom. Not all of that study's levels are settled.", "At a charge of +2, its 2 nearest Cu (at first 2.28 Å away) move about 0.5 Å outwards, and its 2 nearest Bi (at first 2.67 Å away) move about 0.2 Å outwards. At a charge of 0, its 2 nearest Cu (at first 2.28 Å away) move about 0.45 Å outwards, and its 2 nearest Bi (at first 2.67 Å away) move about 0.35 Å inwards.", "No run was made at a negative charge, since the search stops where PBEsol shows no level of the defect's own for more electrons, so such a state isn't ruled out. Not every starting structure settled in the search for a distortion that traps an electron at a charge of +2, so a lower state at a charge of +1 may have been missed."]}, "run_times": {"this_property": ["Our DFT code, r²SCAN DFPT permittivity and Born charges with their ground state (16 atoms, 80 k-points, 288-point k-mesh for the density and further k-points of its own for the field's response): 3.4 min on 16 vCPUs (AMD EPYC).", "Our DFT code, RPA@r²SCAN dielectric matrix at one q-point with its ground state (16 atoms, 4 k-points, 1,441 empty bands, 150 eV screening cutoff): 50 s on 16 vCPUs (AMD EPYC).", "Our DFT code, DD-RSH-CAM single point (16 atoms, 64 k-points): 1.7 min on 32 vCPUs (AMD EPYC).", "Our DFT code, DD-RSH-CAM's screened stand-in single point with band energies (16 atoms, 64 k-points, bands at 5 k-points): 3.0 min on 32 vCPUs (AMD EPYC).", "Our DFT code, r²SCAN single point, 2 runs (16 atoms): 7 s (24 k-points) and 14 s (112 k-points) on 4 vCPUs (AMD EPYC).", "Our DFT code, r²SCAN single point with band energies, 2 runs (16 atoms, 80 k-points): 9 s (bands at 52 k-points) and 12 s (bands at 103 k-points) on 16 vCPUs (AMD EPYC).", "Our DFT code, r²SCAN single point with band energies, 2 runs (16 atoms): 16 s (80 k-points, bands at 22 k-points) and 18 s (64 k-points, bands at 4 k-points) on 4 vCPUs (AMD EPYC).", "Our DFT code, HSE06 single point with band energies (16 atoms, 64 k-points, bands at 5 k-points): 2.5 min on 32 vCPUs (AMD EPYC).", "Our DFT code, r²SCAN DFPT Γ-point phonons, permittivity and Born charges with their ground state (16 atoms, 80 k-points, 288-point k-mesh for the density and further k-points of its own for the field's response): 4.0 min on 16 vCPUs (AMD EPYC).", "pydefect, finite-size charge corrections, 9 runs: 2 to 4 s each on 4 vCPUs (AMD EPYC), summing to 27 s.", "Its runs, timed or not, include those on the perfect crystal, and the semilocal search for the defect's structures."]}}